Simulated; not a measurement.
{"formula": "GaPO4", "space_group": "C222_1", "property": "lattice thermal conductivity", "of": {"temperature_K": 600}, "method": {"name": "the phonons' Boltzmann equation with three-phonon, four-phonon and isotope scattering, and wave-like tunnelling between branches, on forces from r²SCAN", "program": "The DFT code, phono3py 4.13 and FourPhonon 1.3, with our own scripts for the force constants", "known_error": "In our tests near 300 K, some in PBEsol, crystals that were too anharmonic for this method or had imaginary modes came out at 0.3 to 4 times the measured value."}, "notes": ["An element's sites are numbered in the order in which the structure lists them.", "Wavevectors q are in the reciprocal axes of the conventional cell.", "The remaining notes are on the crystal's structure and ground state.", "A real form can lie above another if it is made at high pressure or temperature. DFT can also misrank two forms, as r²SCAN puts rutile above anatase, and hcp Co above bcc.", "The gap in r²SCAN is typically 20 to 30% too narrow, by our tests."], "caution": "Some of these results are doubtful; see the notes after them.", "structure": {"cell": {"a": 6.963, "b": 6.986, "c": 6.887}, "sites": [["Ga", "4a", 0.1842, 0, 0], ["P", "4b", 0, 0.3198, 0.25], ["O", "8c", 0.0272, 0.1984, 0.0664], ["O", "8c", 0.1773, 0.4463, 0.2827]], "relaxed_in": "r²SCAN", "starting_structure": "a measured one from the Crystallography Open Database"}, "values": {"conductivity_W_per_m_K": null}, "ground_state": {"method": "r²SCAN", "program": "dft", "energy_above_hull_meV_per_atom": 8, "magnetic_order": "none"}, "notes_on_the_results": {"notes": ["The conductivity isn't settled, since the calculation gives its phonons a mean width of 11.8% of their frequencies, which is too wide for the method, whose limit is 8%. That width may be the method's error, since the crystal has stiff bonds, with phonons up to 1205 cm⁻¹, and where such bonds swing, as in a molecular ion, this method can overstate four-phonon scattering. Without four-phonon scattering, whose calculated rates are unsure once they are so high, the mean width would be 3.6%. The fitted force constants give no imaginary phonon.", "The solution itself came to 1.27 W/(m K), as a mean over directions. That and the figures below may be far off, and count as no values. In our tests, crystals that were too anharmonic mostly came out at 0.4 to 0.9 times their measured conductivities, but CuI at 4 times. The force constants were fitted to the forces in 118 randomly displaced supercells, with Born charges found by perturbation theory with r²SCAN.", "By direction, the solution came to 1.19 W/(m K) along a, 1.06 along b and 1.56 along c.", "The heat capacity is 2.54 MJ/(m³ K). In displacements as large as classical thermal motion's, the cubic forces are 18% of the harmonic ones. The strongest bonds set that figure, which says little of a loosely held atom. Over all the modes, most of which carry little heat, the phonons' widths are on average 11.8% of their frequencies, and would be 3.6% without four-phonon scattering. Four-phonon collisions make 68% of the scattering of those that carry the heat.", "Half of the heat is carried by phonons below 53 cm⁻¹, and nine tenths below 168, in a spectrum that reaches 1205 and whose widest gap runs from 691 to 1040. Half is carried by free paths of over 4.1 nm, in modes that hold 0.80% of the heat capacity. Half is carried by phonons that are faster than 2.8 km/s, and half by those that live longer than 1.5 ps. These medians follow whichever modes still carry the heat, so more scattering can raise them.", "By frequency, in steps of 50 cm⁻¹ from zero, the shares of the heat are 47, 30, 10, 4, 1, 2 and 2%, with 4% above 350. By branch, counted from the lowest at each wavevector, the first 6 carry 26, 20, 24, 7, 4 and 3%, and the other 30 together 15%.", "These are the 8 modes with the largest shares of the heat on this mesh of 686 wavevectors, each with its number of equivalent wavevectors, its frequency, speed and lifetime, and their joint share: branch 3 at q = (0, 0, 1/7), ×2, 26 cm⁻¹, 3.5 km/s, 19 ps, 4.6%; branch 1 at q = (0, 0, 1/7), ×2, 22 cm⁻¹, 3.4 km/s, 15 ps, 3.6%; branch 1 at q = (1/7, 0, 0), ×2, 18 cm⁻¹, 2.6 km/s, 22 ps, 2.9%; branch 3 at q = (1/7, 1/7, 1/7), ×8, 56 cm⁻¹, 4.5 km/s, 2.3 ps, 2.8%; branch 2 at q = (0, 1/7, 0), ×2, 24 cm⁻¹, 3.0 km/s, 14 ps, 2.5%; branch 1 at q = (1/7, 1/7, 0), ×4, 20 cm⁻¹, 2.0 km/s, 18 ps, 2.5%; branch 1 at q = (0, 1/7, 0), ×2, 16 cm⁻¹, 2.5 km/s, 17 ps, 2.0%; branch 1 at q = (0, 1/7, 2/7), ×4, 37 cm⁻¹, 3.0 km/s, 7.0 ps, 1.7%. The modes nearest Γ also stand for the longer waves that the mesh misses, so their shares, and those of the lowest frequencies, depend on the mesh. The four-phonon rates are sampled at random, so the lifetime and share of a mode that is scattered mostly that way can be far off.", "It would be 199% higher without four-phonon scattering, the same with one isotope of each element, and the same by relaxation times, which treat every collision as resisting the flow. The rise without four-phonon scattering is more than those collisions' share suggests, partly since it rests on modes with little other scattering, which are sampled coarsely. Tunnelling between modes gives 47% of it, or 0.60 W/(m K), which is left out of the shares of the heat above. Our own correction for the longest sound waves, which phono3py's mesh samples poorly, gives 7% of the conductivity. In grains of 100 nm, whose walls scatter every phonon, it is 1.18 W/(m K), or 93% as much. Of the heat in those grains, tunnelling aside, half is carried below 57 cm⁻¹ and nine tenths below 183, and the lowest three branches carry 67%. With the bulk crystal's tunnelling, the conductivity within such a grain is 1.13 W/(m K) along a, 0.99 along b and 1.43 along c. Tunnelling isn't calculated again for the mean values without four-phonon scattering, with one isotope of each element and in grains, but is held at 0.60 W/(m K).", "By the fitted force constants, the lowest optical mode at Γ is 64 cm⁻¹, with 83% of its kinetic energy on O (43% on O2 and 40% on O1) and 14% on Ga; and the lowest mode of the waves that double the cell, at q = (1/2, 1/2, 1/2), is 46 cm⁻¹, with 54% of its kinetic energy on O (28% on O2 and 26% on O1), 31% on Ga and 15% on P.", "At 600 K its phonons are strongly damped. Heat then also shifts their frequencies, which is left out, and can change the value by a third or more. The widths and the four-phonon share may be too high, and the conductivity too low, since the crystal has stiff bonds, with phonons up to 1205 cm⁻¹, and where such bonds swing, as in a molecular ion, this method can overstate four-phonon scattering.", "A separate calculation of its harmonic spectrum, by frozen waves, found no imaginary mode at its own wavevectors.", "The remaining notes are on the crystal's structure and ground state.", "The crystal lies 8 meV per atom above another structure of this formula, a measured one (COD 1518035) in space group P3_121."]}, "run_times": {"this_property": ["Drawing of randomly displaced supercells: 1 s on 4 vCPUs (AMD EPYC).", "r²SCAN single point, 78 runs: from 11 s (36 atoms, 6 k-points) to 27 s (48 atoms, 2×2×2 k-mesh) on 4 vCPUs (AMD EPYC), summing to 22 min.", "r²SCAN single point, 44 runs (60 atoms): from 7 s (6 k-points) to 14 s (2×2×2 k-mesh) on 16 vCPUs (AMD EPYC), summing to 7.4 min.", "r²SCAN DFPT permittivity and Born charges with their ground state (12 atoms, 72 k-points, further k-points of its own for the field's response): 12 s on 16 vCPUs (AMD EPYC).", "phono3py and FourPhonon, phonon Boltzmann transport with three-phonon scattering and randomly sampled four-phonon processes, after a fit of force constants to given forces (12 atoms, 686 three-phonon q-points): 3.5 min on 16 vCPUs (AMD EPYC).", "Together these used 4.5 vCPU-hours."]}}